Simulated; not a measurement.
{"property": "core-level binding energies and their shifts (XPS)", "surface": "bare RuAl(110)", "species": "HfCp(NMe2)3 ((cyclopentadienyl)tris(dimethylamido)hafnium), after a reaction on the surface. It is split into C11H22HfN3 (bonded to the surface's Al and Ru) and H (bonded to the surface's Ru). Within the adsorbate 4 Hf–C and 1 C–H bonds opened.", "structure_from": "r²SCAN+rVV10 in our DFT code relaxed it, after a search with a learned potential. That search was for the whole adsorbate and met this product on the way, so other products may lie lower, and the barrier to it wasn't calculated. In that functional it lies at -3.31 eV from the clean slab and the free adsorbate.", "series": ["Core levels of the products of the adsorption of compounds of Hf on bare RuAl(110), changing the ligands", "Core levels of the products of the adsorption of HfCp(NMe2)3 on bare silicides and aluminides, changing the compound"], "slab": "The slab was cut from the bulk crystal, with 4 atomic layers. The lowest 2 are held at the bulk's places. Here its cell has 32 Ru, 32 Al, Hf, 11 C, 23 H and 3 N in all, on 1.00 nm², which makes 1.00 of the added species per nm².", "definition": "A binding energy is the energy that takes one electron out of that atom's core shell, with the other electrons relaxed and the nuclei held, as in the main line of an X-ray photoelectron spectrum (XPS). It counts from the Fermi level. For a shift from a gas, the clean face's work function is added. A shift is this line less the other, so that a positive one is a higher binding energy. Its initial-state part is the change in the depth of the shell's Kohn–Sham level without a hole, and its final-state part is the rest, which is negative where the hole is better screened. Satellites, multiplets and vibrations are left out.", "method": "Plane-wave PAW DFT in VASP 6.6.1, in r²SCAN, RPBE and PBEsol, all on that one structure, with a cutoff of 450 eV, real-space projectors, Gaussian smearing of 0.15 eV, a Γ-centred 3×3 mesh, and the Coulomb kernel cut off across the vacuum. The PAW files are Ru, Al_GW, Hf_sv_GW, C, H and N_GW. Each energy is the difference of two self-consistent total energies, with and without the hole (ΔSCF). The hole is spherical and has no spin, and the rest of the core is frozen. The runs have no spin. The electron goes to the Fermi level. Our own classical correction, for a charge and its mirror image with the calculated dipole, takes out the repulsion of the hole's periodic images. Charges are Bader's, from critic2, and count the hole's own. They're only a rough guide to a shift, since a hole makes its atom's basin swell, and the border between two atoms of one element moves easily. So a species' gain of Bader electrons overstates what the hole draws from the slab, most of all where its atom is bonded to the surface. A bond here is a distance within about 0.4 Å of the sum of two covalent radii.", "scale": "The calculation gives only differences, so each functional is made to match one measured line of each element, which no shift depends on: Hf 4f7/2 at 14.2 eV from the Fermi level in hafnium (as given by the X-Ray Data Booklet); N 1s at 405.52 eV in NH3 gas (as given by Jana and Herbert, 2023); C 1s at 290.84 eV in CH4 gas (as given by Wang and Chong, 2025); Ru 3d5/2 at 280 eV from the Fermi level in ruthenium (as given by the X-Ray Data Booklet); Al 2p3/2 at 72.7 eV from the Fermi level in aluminium (as given by Preobrajenski et al., 2021).", "known_errors": "Our lab check was on faces of metals, clean and with atoms or small molecules. r²SCAN missed 19 measured shifts of the substrate's own top atoms by 0.07 eV on average, or 20% of their mean size (RPBE by 0.06 eV and PBEsol by 0.06 eV), and by 0.1 at most, and had the right sign in 15 of the 15 of 0.2 eV or more. It missed 34 binding energies by 0.20 eV on average, or 0.05% (RPBE by 0.26 eV and PBEsol by 0.27 eV), and by 0.7 at most. In a change of those from one species or surface to another it missed by 0.29 eV, or 23% of the changes' mean size. That met our own marks. It had no case like this one, with such a species on this sort of substrate, so these values' errors may be larger. A transition metal's own line in a compound is less sure: r²SCAN missed 6 measured shifts of Ti, Cr, Fe and Co between gases by 0.45 eV on average, or 18% (HSE06 by 0.30 eV). The scale of Hf, Ru and Al is set in a metallic crystal, and carries over to other materials less well. On such scales r²SCAN's binding energies of gases were off from measurements by -0.1 to +0.1 eV for Sn, -1.2 to -0.3 eV for Ti, -1.1 to -0.3 eV for Cr, +0.3 to +0.4 eV for Fe and +0.2 to +0.9 eV for Co (at most 0.3%), and no other element was tested. A distance between such a line and another element's has that error too, and shifts between like compounds should be surer. On the molecules by which we chose the PAW files, r²SCAN's shifts differed on average from those of all-electron PySCF, whose whole core relaxes, by 0.04 eV for Hf (2%; 3 molecules; 0.25 eV in the final-state part alone), 0.04 eV for N (1%; 8 molecules; 0.02 eV in the final-state part alone), 0.05 eV for C (1%; 10 molecules; 0.03 eV in the final-state part alone), 0.34 eV for Ru (5%; 3 molecules; 0.07 eV in the final-state part alone) and 0.15 eV for Al (6%; 6 molecules; 0.09 eV in the final-state part alone). In tests on Al, Cu or Ru, a line moved by 0.02 eV on average and 0.07 at most with the holes twice as far apart, at the same coverage (6 holes, in PBEsol); by 0.01 eV on average and 0.02 at most with a finer k-mesh (6 holes, in PBEsol); by 0.04 eV on average and 0.14 at most with a cutoff of 600 eV and exact projectors (6 holes, in r²SCAN). At the top of a tall species the holes' distance moved one by 0.11 eV. No thicker slab of a metal was tested. No shift of a surface species from a free molecule was checked against measurements, and such a one also has the error of the face's vacuum level. The lines are for this coverage, and include the field of the species in the other cells. In three PBEsol tests outside metals, a quarter of the coverage moved a line by 0.14 to 0.37 eV, or 14 to 27% of the species' change to the vacuum level. A line also depends on its structure: bonds 0.02 Å shorter moved one molecule's Hf 4f by 0.22 eV.", "not_calculated": "The lines of 2 further sorts of atom in or beside the species.", "substrate": {"about": "Its own lines are of a hole in a supercell of 128 atoms of the bulk crystal, at the slab's calculated lattice. The scales' crystals have lattices of their own, so even a pure metal's line can differ a little from the one that sets its scale.", "binding_energy_eV": {"Ru 3d5/2": {"r²SCAN": 278.67, "RPBE": 278.71, "PBEsol": 278.68}, "Al 2p3/2": {"r²SCAN": 71.62, "RPBE": 71.71, "PBEsol": 71.67}}, "clean_face's_work_function_eV": {"r²SCAN": 4.75, "RPBE": 4.58, "PBEsol": 4.8}, "work_function_with_the_species_in_r²SCAN_eV": 3.56}, "lines": [{"line": "Hf 4f7/2", "atom": "Hf1", "which_is": "Hf in C11H22HfN3, bonded to 3 N and C, and to Ru and Al of the surface", "atoms_like_it_with_itself": 1, "bond_lengths_ang": {"N": [2.04, 2.04, 2.18], "C": [2.53], "surface Ru": [2.76], "surface Al": [3.27]}, "height_over_the_clean_face's_outermost_heavy_atom_ang": 2.7, "binding_energy_eV": {"r²SCAN": 15.22, "RPBE": 15.11, "PBEsol": 14.98}, "shifts": [{"from": "free HfCp(NMe2)3's Hf bonded to 3 N and 5 C", "eV": {"r²SCAN": -0.48, "RPBE": -0.54, "PBEsol": -0.39}, "initial-state_part_in_r²SCAN_eV": 1.47, "final-state_part_in_r²SCAN_eV": -1.95}], "in_r²SCAN": {"bader_charge_without_and_with_the_hole_e": [2.21, 2.02], "species'_gain_of_bader_electrons_with_the_hole": 0.94, "correction_for_the_hole's_images_already_included_eV": -0.02}}, {"line": "N 1s", "atom": "N2", "which_is": "N in C11H22HfN3, bonded to 2 C and Hf, and to Ru of the surface", "atoms_like_it_with_itself": 1, "bond_lengths_ang": {"C": [1.47, 1.47], "Hf": [2.18], "surface Ru": [2.21]}, "height_over_the_clean_face's_outermost_heavy_atom_ang": 2.5, "binding_energy_eV": {"r²SCAN": 398.23, "RPBE": 398.3, "PBEsol": 398.46}, "shifts": [{"from": "free HfCp(NMe2)3's N bonded to 2 C and Hf (the mean of 3 such atoms, at 402.88 eV in r²SCAN, which lie from 402.71 to 402.98)", "eV": {"r²SCAN": 0.1, "RPBE": 0.06, "PBEsol": 0.18}, "initial-state_part_in_r²SCAN_eV": 2.21, "final-state_part_in_r²SCAN_eV": -2.11}], "in_r²SCAN": {"bader_charge_without_and_with_the_hole_e": [-1.22, -1.19], "species'_gain_of_bader_electrons_with_the_hole": 0.63, "correction_for_the_hole's_images_already_included_eV": -0.02}}, {"line": "C 1s", "atom": "C3", "which_is": "C in C11H22HfN3, bonded to 2 C and Hf, and to Al and Ru of the surface", "atoms_like_it_with_itself": 1, "bond_lengths_ang": {"C": [1.46, 1.49], "Hf": [2.53], "surface Al": [2.14], "surface Ru": [2.21]}, "height_over_the_clean_face's_outermost_heavy_atom_ang": 1.7, "binding_energy_eV": {"r²SCAN": 283.71, "RPBE": 283.78, "PBEsol": 283.98}, "shifts": [{"from": "free HfCp(NMe2)3's C bonded to H, 2 C and Hf", "eV": {"r²SCAN": -1.47, "RPBE": -1.47, "PBEsol": -1.21}, "initial-state_part_in_r²SCAN_eV": 1.46, "final-state_part_in_r²SCAN_eV": -2.93}], "in_r²SCAN": {"bader_charge_without_and_with_the_hole_e": [-0.57, -1.26], "species'_gain_of_bader_electrons_with_the_hole": 0.85, "correction_for_the_hole's_images_already_included_eV": 0.0}}, {"line": "C 1s", "atom": "C4", "which_is": "C in C11H22HfN3, bonded to H and 2 C, and to Al and Ru of the surface", "atoms_like_it_with_itself": 1, "bond_lengths_ang": {"H": [1.13], "C": [1.45, 1.49], "surface Al": [2.15], "surface Ru": [2.44]}, "height_over_the_clean_face's_outermost_heavy_atom_ang": 1.7, "binding_energy_eV": {"r²SCAN": 284.4, "RPBE": 284.42, "PBEsol": 284.55}, "shifts": [{"from": "free HfCp(NMe2)3's C bonded to H, 2 C and Hf", "eV": {"r²SCAN": -0.78, "RPBE": -0.83, "PBEsol": -0.64}, "initial-state_part_in_r²SCAN_eV": 1.86, "final-state_part_in_r²SCAN_eV": -2.64}], "in_r²SCAN": {"bader_charge_without_and_with_the_hole_e": [-0.42, -1.28], "species'_gain_of_bader_electrons_with_the_hole": 0.76, "correction_for_the_hole's_images_already_included_eV": 0.0}}, {"line": "C 1s", "atom": "C5", "which_is": "C in C11H22HfN3, bonded to H and 2 C, and to Ru of the surface", "atoms_like_it_with_itself": 2, "bond_lengths_ang": {"H": [1.09], "C": [1.41, 1.46], "surface Ru": [2.38]}, "height_over_the_clean_face's_outermost_heavy_atom_ang": 2.2, "binding_energy_eV": {"r²SCAN": 283.95, "RPBE": 283.97, "PBEsol": 284.09}, "shifts": [{"from": "free HfCp(NMe2)3's C bonded to H, 2 C and Hf", "eV": {"r²SCAN": -1.24, "RPBE": -1.28, "PBEsol": -1.1}, "initial-state_part_in_r²SCAN_eV": 1.22, "final-state_part_in_r²SCAN_eV": -2.46}], "in_r²SCAN": {"bader_charge_without_and_with_the_hole_e": [-0.18, -1.24], "species'_gain_of_bader_electrons_with_the_hole": 0.77, "correction_for_the_hole's_images_already_included_eV": -0.01}}, {"line": "N 1s", "atom": "N6", "which_is": "N in C11H22HfN3, bonded to 2 C and Hf", "atoms_like_it_with_itself": 2, "bond_lengths_ang": {"C": [1.44, 1.46], "Hf": [2.04]}, "height_over_the_clean_face's_outermost_heavy_atom_ang": 3.8, "doubt": "With a hole in every cell the work function is under 2 eV, so the species probably draws too many electrons. In one such test, putting the holes twice as far apart cut those by 30%, and the line by 0.11 eV.", "binding_energy_eV": {"r²SCAN": 397.82, "RPBE": 397.86, "PBEsol": 398.0}, "shifts": [{"from": "free HfCp(NMe2)3's N bonded to 2 C and Hf (the mean of 3 such atoms, at 402.88 eV in r²SCAN, which lie from 402.71 to 402.98)", "eV": {"r²SCAN": -0.31, "RPBE": -0.39, "PBEsol": -0.28}, "initial-state_part_in_r²SCAN_eV": 1.25, "final-state_part_in_r²SCAN_eV": -1.56}], "in_r²SCAN": {"bader_charge_without_and_with_the_hole_e": [-1.28, -1.19], "species'_gain_of_bader_electrons_with_the_hole": 0.66, "range_of_the_like_atoms'_initial-state_shifts_from_this_one_eV": [0.0, 0.12], "correction_for_the_hole's_images_already_included_eV": -0.11}}, {"line": "C 1s", "atom": "C7", "which_is": "C in C11H22HfN3, bonded to 3 H and N", "atoms_like_it_with_itself": 6, "bond_lengths_ang": {"H": [1.09, 1.1, 1.1], "N": [1.47]}, "height_over_the_clean_face's_outermost_heavy_atom_ang": 3.0, "binding_energy_eV": {"r²SCAN": 285.22, "RPBE": 285.21, "PBEsol": 285.17}, "shifts": [{"from": "free HfCp(NMe2)3's C bonded to 3 H and N", "eV": {"r²SCAN": -0.79, "RPBE": -0.88, "PBEsol": -0.76}, "initial-state_part_in_r²SCAN_eV": 1.23, "final-state_part_in_r²SCAN_eV": -2.02}], "in_r²SCAN": {"bader_charge_without_and_with_the_hole_e": [0.32, -0.8], "species'_gain_of_bader_electrons_with_the_hole": 0.55, "range_of_the_like_atoms'_initial-state_shifts_from_this_one_eV": [-0.16, 0.1], "correction_for_the_hole's_images_already_included_eV": -0.03}}, {"line": "C 1s", "atom": "C8", "which_is": "C in C11H22HfN3, bonded to H and 2 C", "atoms_like_it_with_itself": 1, "bond_lengths_ang": {"H": [1.08], "C": [1.41, 1.41]}, "height_over_the_clean_face's_outermost_heavy_atom_ang": 2.6, "binding_energy_eV": {"r²SCAN": 283.78, "RPBE": 283.76, "PBEsol": 283.86}, "shifts": [{"from": "free HfCp(NMe2)3's C bonded to H, 2 C and Hf", "eV": {"r²SCAN": -1.41, "RPBE": -1.49, "PBEsol": -1.33}, "initial-state_part_in_r²SCAN_eV": 1.29, "final-state_part_in_r²SCAN_eV": -2.7}], "in_r²SCAN": {"bader_charge_without_and_with_the_hole_e": [-0.14, -1.25], "species'_gain_of_bader_electrons_with_the_hole": 0.75, "correction_for_the_hole's_images_already_included_eV": -0.01}}, {"line": "Ru 3d5/2", "atom": "Ru9", "which_is": "surface Ru bonded to H, 6 Al and 4 Ru, and to C and Hf of the species", "atoms_like_it_with_itself": 1, "bond_lengths_ang": {"H": [1.65], "Al": [2.56, 2.59, 2.61, 2.64, 2.67, 2.69], "Ru": [2.94, 3.08, 3.1, 3.11], "species C": [2.21], "species Hf": [2.76]}, "height_over_the_clean_face's_outermost_heavy_atom_ang": 0.2, "binding_energy_eV": {"r²SCAN": 279.4, "RPBE": 279.39, "PBEsol": 279.33}, "shifts": [{"from": "the substrate's own line", "eV": {"r²SCAN": 0.73, "RPBE": 0.69, "PBEsol": 0.65}, "initial-state_part_in_r²SCAN_eV": 0.54, "final-state_part_in_r²SCAN_eV": 0.19}], "in_r²SCAN": {"bader_charge_without_and_with_the_hole_e": [-1.39, -1.35], "correction_for_the_hole's_images_already_included_eV": 0.0}}, {"line": "Al 2p3/2", "atom": "Al10", "which_is": "surface Al bonded to 6 Ru and 3 Al, and to 2 C of the species", "atoms_like_it_with_itself": 1, "bond_lengths_ang": {"Ru": [2.41, 2.41, 2.56, 2.58, 2.6, 2.61], "Al": [2.78, 2.81, 2.99], "species C": [2.14, 2.15]}, "height_over_the_clean_face's_outermost_heavy_atom_ang": -0.3, "binding_energy_eV": {"r²SCAN": 71.94, "RPBE": 72.01, "PBEsol": 71.97}, "shifts": [{"from": "the substrate's own line", "eV": {"r²SCAN": 0.32, "RPBE": 0.3, "PBEsol": 0.3}, "initial-state_part_in_r²SCAN_eV": 0.35, "final-state_part_in_r²SCAN_eV": -0.03}], "in_r²SCAN": {"bader_charge_without_and_with_the_hole_e": [2.07, 0.86], "correction_for_the_hole's_images_already_included_eV": 0.0}}, {"line": "Ru 3d5/2", "atom": "Ru11", "which_is": "surface Ru bonded to H, 6 Al and 4 Ru, and to C of the species", "atoms_like_it_with_itself": 1, "bond_lengths_ang": {"H": [1.97], "Al": [2.56, 2.57, 2.58, 2.6, 2.61, 2.65], "Ru": [2.96, 2.99, 3.01, 3.02], "species C": [2.44]}, "height_over_the_clean_face's_outermost_heavy_atom_ang": 0.0, "binding_energy_eV": {"r²SCAN": 278.64, "RPBE": 278.68, "PBEsol": 278.68}, "shifts": [{"from": "the substrate's own line", "eV": {"r²SCAN": -0.02, "RPBE": -0.03, "PBEsol": -0.01}, "initial-state_part_in_r²SCAN_eV": 0.04, "final-state_part_in_r²SCAN_eV": -0.06}], "in_r²SCAN": {"bader_charge_without_and_with_the_hole_e": [-1.57, -1.44], "correction_for_the_hole's_images_already_included_eV": 0.0}}, {"line": "Ru 3d5/2", "atom": "Ru12", "which_is": "surface Ru bonded to 6 Al and 4 Ru, and to C of the species", "atoms_like_it_with_itself": 2, "bond_lengths_ang": {"Al": [2.55, 2.58, 2.6, 2.61, 2.64, 2.64], "Ru": [2.94, 2.97, 3.06, 3.08], "species C": [2.38]}, "height_over_the_clean_face's_outermost_heavy_atom_ang": 0.1, "binding_energy_eV": {"r²SCAN": 278.59, "RPBE": 278.63, "PBEsol": 278.63}, "shifts": [{"from": "the substrate's own line", "eV": {"r²SCAN": -0.07, "RPBE": -0.07, "PBEsol": -0.05}, "initial-state_part_in_r²SCAN_eV": 0.0, "final-state_part_in_r²SCAN_eV": -0.07}], "in_r²SCAN": {"bader_charge_without_and_with_the_hole_e": [-1.51, -1.38], "range_of_the_like_atoms'_initial-state_shifts_from_this_one_eV": [0.0, 0.11], "correction_for_the_hole's_images_already_included_eV": 0.0}}], "agreement_of_the_functionals": {"shifts_whose_sign_they_agree_on": 9, "shifts_whose_sign_they_disagree_on": 0, "other_shifts_within_0.1_eV_of_zero_in_one_or_more": 3, "their_mean_span": "0.12 eV, or 19% of the shifts' mean size"}, "clean_face's_top_atoms'_binding_energies_in_r²SCAN_eV": ["Ru bonded to 6 Al and 4 Ru, 0.0 Å deep: 278.53", "Al bonded to 6 Ru and 4 Al, 0.0 Å deep: 71.71", "Al bonded to 8 Ru and 6 Al, 2.1 Å deep: 71.68", "Ru bonded to 8 Al and 6 Ru, 2.1 Å deep: 278.81"], "structure": {"about": "In Å, with z along the outward normal. The atoms with lines are numbered, and the rest of the species and the slab's nearest atoms follow.", "cell_ang": [[11.907, 0.0, 0.0], [-5.954, 8.42, 0.0], [0.0, 0.0, 23.0]], "atoms": ["Hf1 0.00 0.00 0.00", "N2 2.09 -0.58 -0.19", "C3 -2.13 0.96 -0.97", "C4 -2.21 2.44 -0.92", "C5 -3.42 0.52 -0.44", "N6 0.41 1.64 1.15", "C7 3.12 0.31 0.36", "C8 -4.19 1.65 -0.05", "Ru9 -1.17 -0.34 -2.47", "Al10 -2.61 1.73 -2.91", "Ru11 -1.15 3.83 -2.63", "Ru12 -4.11 -0.37 -2.54", "C -3.48 2.83 -0.36", "H -5.16 1.61 0.43", "H -3.71 3.81 0.04", "H -1.29 3.08 -0.81", "H -3.64 -0.50 -0.14", "C 0.67 1.34 2.55", "C 0.70 3.03 0.88", "H 1.69 1.66 2.84", "H -0.03 1.87 3.22", "H 0.59 0.27 2.76", "H 0.70 3.24 -0.20", "H -0.02 3.71 1.35", "H 1.70 3.30 1.25", "C 2.36 -1.91 0.37", "H 1.62 -2.63 0.02", "H 3.35 -2.28 0.06", "H 2.33 -1.87 1.47", "H 4.12 0.02 -0.02", "H 2.94 1.35 0.09", "H 3.15 0.24 1.46", "C -0.98 -2.84 1.02", "N -0.85 -1.41 1.20", "C -1.71 -0.95 2.28", "H -2.03 -3.13 0.83", "H -0.40 -3.20 0.16", "H -0.64 -3.39 1.91", "H -1.73 0.15 2.33", "H -1.37 -1.32 3.26", "H -2.74 -1.28 2.13", "H -1.36 -1.50 -1.31", "Ru 1.90 -0.39 -2.38", "Ru -4.12 1.73 -4.78", "Ru -1.10 1.73 -4.78", "Ru -4.12 3.82 -2.57", "Al -5.59 1.70 -2.69", "Al -2.62 5.93 -2.70", "Al -2.62 3.85 -4.74", "Al -5.58 -2.49 -2.66", "Al -2.60 -2.49 -2.68", "Al 0.37 3.85 -4.74", "Al 0.42 1.71 -2.76", "Al -2.62 -0.39 -4.72", "Al -5.56 -0.39 -4.74", "Al 0.39 -2.46 -2.70", "Al 0.37 -0.38 -4.68", "Ru 1.87 3.84 -2.65", "Ru -7.07 -0.39 -2.70", "Al -8.57 1.73 -2.70", "Ru -1.12 5.95 -4.75", "Ru -4.09 -2.48 -4.75", "Ru -1.12 -2.47 -4.73", "Ru -7.05 3.79 -2.68"]}, "run_times": ["the ground state of a slab in VASP, in PBEsol and then RPBE and then r²SCAN (102 atoms): 1,495 s on 16 vCPUs (AMD EPYC).", "a core hole of a slab in VASP, in PBEsol and then RPBE and then r²SCAN, 12 runs (102 atoms): 1,099 to 2,378 s each on 16 vCPUs (AMD EPYC, Intel Xeon)."]}